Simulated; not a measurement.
{"formula": "NaMnMoF6", "space_group": "P-31c", "property": "electric field gradients and quadrupole couplings", "method": {"name": "r²SCAN+U (U = 1.7 eV on Mn and 2.7 eV on Mo)", "program": "dft", "known_error": "In our tests on 74 crystals, none a known magnet or with a U, 83 quadrupole couplings lay typically 10% from the measured ones, but small ones can be far off, and in four salts with nearly degenerate d orbitals Fe's Mössbauer splittings were mostly 1.6 to 3 times too large."}, "notes": ["The gradients are for atoms at rest. Vzz is the tensor's principal value of largest size. A coupling is the size of eQVzz/h, for the isotope's tabulated quadrupole moment Q (Stone, IAEA, INDC(NDS)-0833, 2021).", "The gradients are those of the magnetic state, whose order, uneven filling of the orbitals or slight distortion can give a site a gradient or an asymmetry that the structure's symmetry forbids. Where it makes a site's atoms differ, the largest is given. An NQR line leaves out the hyperfine field of that order, which would split it.", "The remaining notes are on the crystal's structure and ground state.", "The gap in r²SCAN+U may be too narrow, but a U on Mo or W can also open a gap in a crystal that is really a metal.", "r²SCAN+U can choose the wrong magnetic order, or give one to a crystal that really has none."], "caution": "Some of these results are doubtful; see the notes after them.", "values": {"sites": {"Na": {"Vzz_1e21_V_per_m2": 0.32, "asymmetry": 0.0, "Vzz_axis": "along c", "isotope": "23Na", "quadrupole_coupling_size_MHz": 0.814, "highest_NQR_line_MHz": 0.407}, "Mn": {"Vzz_1e21_V_per_m2": 3.15, "asymmetry": 0.0, "isotope": "55Mn", "quadrupole_coupling_size_MHz": 25.1, "highest_NQR_line_MHz": 7.54}, "Mo": {"Vzz_1e21_V_per_m2": 2.97, "asymmetry": 0.0, "isotope": "95Mo", "quadrupole_coupling_size_MHz": 1.58, "highest_NQR_line_MHz": 0.474}, "F": {"Vzz_1e21_V_per_m2": 6.41, "asymmetry": 0.99}}}, "structure": {"cell": {"a": 5.604, "c": 9.162}, "sites": [["Na", "2b", 0, 0, 0], ["Mn", "2c", "1/3", "2/3", 0.25], ["Mo", "2d", "2/3", "1/3", 0.25], ["F", "12i", 0.0078, 0.355, 0.6356]], "relaxed_in": "r²SCAN+U (U = 1.7 eV on Mn and 2.7 eV on Mo)", "starting_structure": "a calculated one from the Alexandria database"}, "ground_state": {"method": "r²SCAN+U", "program": "dft", "energy_above_hull_meV_per_atom": 19, "magnetic_order": "ferromagnetic", "kind_of_order_is_decided_in_this_method": false}, "notes_on_the_results": {"notes": ["Where the asymmetry is near 1, Vzz's sign and axis say little.", "The remaining notes are on the crystal's structure and ground state.", "The magnetic order is undecided, since the lowest states are too close to rank with confidence.", "The gap depends on the order: in r²SCAN+U and on the same k-points, another state, with opposed spins and no net moment, has a gap that is 0.29 eV wider."]}, "run_times": {"this_property": ["r²SCAN+U single point with electric field gradients (18 atoms, 196 k-points, spin-polarised): 32 s on 16 vCPUs (Intel Xeon)."]}}